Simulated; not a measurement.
{"formula": "CoIrPd", "space_group": "Pmmn", "property": "magnetic ground state among collinear orders", "method": {"name": "r²SCAN", "program": "dft", "known_error": "On metals of V to Ni other than oxides and halides in our tests, it told rightly whether a magnet has a net moment or is an antiferromagnet in 82 of 96, made strong magnets' net moments 14% too large on average, and gave moments to 13 of 22 that have no magnetic order. Its competing phases and elements may have used any of our builds. Put on one zero, their energies agreed within 0.13 meV per atom in nine of ten, but about one magnetic run in fifty ended in another state."}, "notes": ["The moments are spins alone, and a site's is that within a sphere whose radius is about 0.4 of its atom's shortest bond.", "The values with spin–orbit coupling rest on a further run, with no atom moved and the spins started along c. All the others leave it out.", "Moments that are too large can reverse the polarisation's sign, as they do in iron.", "r²SCAN puts the magnetic metals Cr, Fe and Co too low in energy beside many of their compounds, so one that has been made can seem unstable, most of all where that element is among its competing phases.", "In our tests r²SCAN made most magnetic metals' net moments too large, a few by over half. A weak moment can be several times too large, and even a large one may not be real."], "caution": "Some of these results are doubtful; see the notes after them.", "structure": {"origin_choice": 2, "cell": {"a": 2.681, "b": 3.739, "c": 8.082}, "sites": [["Co", "2a", 0.25, 0.25, 0.2436], ["Ir", "2a", 0.25, 0.25, 0.9204], ["Pd", "2a", 0.25, 0.25, 0.5907]], "relaxed_in": "r²SCAN", "starting_structure": "a calculated one from the Alexandria database"}, "values": {"magnetic_order": "ferromagnetic", "kind_of_order_is_decided_in_this_method": true, "net_moment_μB_per_formula_unit": 2.12, "magnetisation_T": 0.61, "site_moments_μB": {"Co": 2.06, "Pd": 0.25}, "spin_polarisation_at_fermi_level_percent": -21, "with_spin_orbit": {"sizes_of_spin_moments_μB": {"Co": 2.05, "Pd": 0.23}, "net_spin_moment_μB_per_formula_unit": 2.13}, "without_it_on_the_same_k_points": {"sizes_of_spin_moments_μB": {"Co": 2.06, "Pd": 0.23}, "net_spin_moment_μB_per_formula_unit": 2.1}, "list_of_orders": [{"order": "parallel spins", "energy_meV_per_magnetic_atom": 0}, {"order": "spins opposed in none of the Co–Co pairs at 2.68 Å, none at 3.74 Å, none at 4.56 Å and all at 4.74 Å", "energy_meV_per_magnetic_atom": 34}, {"order": "spins opposed in none of the Co–Co pairs at 2.68 Å, none at 3.74 Å, all at 4.56 Å and none at 4.74 Å", "energy_meV_per_magnetic_atom": 43}, {"order": "spins opposed in half of the Co–Co pairs at 2.68 Å, none at 3.74 Å, 1/4 at 4.56 Å and 1/4 at 4.74 Å", "energy_meV_per_magnetic_atom": 57}, {"order": "spins opposed in all of the Co–Co pairs at 2.68 Å, none at 3.74 Å, half at 4.56 Å and half at 4.74 Å", "energy_meV_per_magnetic_atom": 124}]}, "ground_state": {"method": "r²SCAN", "program": "dft", "energy_above_hull_meV_per_atom": 85}, "notes_on_the_results": {"notes": ["By their coarse meshes of k-points, the list's energies can be several meV off.", "The polarisation is averaged over about 0.1 eV, and is negative since it favours the minority spin.", "This is the lowest state found from ten collinear starts. The list's distances and energies, per Co, are from rougher runs with fewer k-points, on the structure relaxed from parallel spins. With the two compared states relaxed and with the full k-points, the best other state of short period (spins opposed in none of the pairs at 2.68 Å, none at 3.74 Å, all at 4.56 Å and all at 4.74 Å) lies 59 meV per Co higher. An order that turns over less often, as with two layers up and two down, or unevenly, as with one spin in four, lies closer to parallel spins, at +28 meV per Co with the full k-points, but isn't counted as the best other state. At least one more order whose period is longer than the shortest in its direction lies closer too, and isn't counted either. The list leaves out further states, from +86 up."]}}